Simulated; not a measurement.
{"formula": "Tl3U2PuSe6", "space_group": "C2/m", "property": "band gap", "method": {"name": "HSE06, without phonons or spin–orbit coupling", "program": "dft", "known_error": "We have no test on such magnets, and in our tests on four magnetic dioxides of actinides HSE06 missed the measured gap by 0.3 eV on average."}, "notes": ["The least direct gap is taken within one spin.", "Spin–orbit coupling, which is left out, splits a partly filled f shell, and may change this gap markedly.", "Coordinates of k are in the reciprocal axes of the conventional cell.", "The remaining notes are on the crystal's structure and ground state.", "A partly filled 5f shell has several states in r²SCAN, and a calculation can end in one that is up to 0.1 eV per atom above the lowest, with another gap and another ranking of the magnetic orders.", "The ground state's moments on uranium and plutonium are the spins alone, without the orbital moments that spin–orbit coupling brings. The real moments on uranium and plutonium, and their order, may be quite different, or they may vanish.", "r²SCAN puts the filled 5f levels of uranium and plutonium too high and the empty ones too low, so the real gap may be much wider than r²SCAN's.", "r²SCAN+rVV10 can choose the wrong magnetic order, or give one to a crystal that really has none."], "caution": "The crystal's structure or ground state is in some doubt; see the notes after the results.", "structure": {"cell": {"a": 7.325, "b": 12.675, "c": 8.107, "beta": 107.61}, "sites": [["Tl", "2a", 0, 0, 0], ["Tl", "4g", 0, 0.3335, 0], ["U", "4h", 0, 0.1666, 0.5], ["Pu", "2d", 0, 0.5, 0.5], ["Se", "4i", 0.2348, 0, 0.7107], ["Se", "8j", 0.2372, 0.3326, 0.7116]], "relaxed_in": "r²SCAN+rVV10", "starting_structure": "a calculated one from the Alexandria database"}, "values": {"band_gap_eV": 0.94, "gap_type": "indirect", "valence_top_at": "zone-boundary point k = (0, 1, 0.5)", "conduction_bottom_at": "zone-boundary point k = (0, 1, 0)", "least_direct_gap_eV": 1.04, "least_direct_gap_at": "zone-boundary point k = (0, 1, 0.5)", "band_gap_with_spin_orbit_eV": null}, "ground_state": {"method": "r²SCAN+rVV10", "program": "dft", "energy_above_hull_meV_per_atom": 3, "band_gap_eV": 0.08, "band_gap_with_spin_orbit_eV": 0.07, "magnetic_order": "ferromagnetic", "kind_of_order_is_decided_in_this_method": false}, "notes_on_the_results": {"notes": ["Both edges belong to the majority spin.", "HSE06 with spin–orbit coupling isn't set up here for magnets. The change that the coupling makes in r²SCAN+rVV10 would leave a gap of 0.93 eV, but what it does to this partly filled shell there needn't hold in HSE06.", "The remaining notes are on the crystal's structure and ground state.", "The magnetic order is undecided, since the states that were compared may fill their orbitals differently."]}, "run_times": {"this_property": ["HSE06 single point with band energies, with its SCF unconverged, 2 runs (12 atoms, 3×3×3 k-mesh, bands at 10 k-points, spin-polarised): 1.9 to 3.7 min each on 16 vCPUs (Intel Xeon).", "PBEsol+U single point, 2 runs (12 atoms, 8 k-points, spin-polarised): 38 s to 1.8 min each on 4 vCPUs (Intel Xeon).", "PBEsol+U search for the lowest filling of the orbitals (12 atoms, 8 k-points, spin-polarised, light settings): 2.5 min on 4 vCPUs (Intel Xeon).", "HSE06 single point with band energies (12 atoms, 3×3×3 k-mesh, bands at 10 k-points, spin-polarised): 13 min on 16 vCPUs (Intel Xeon).", "Together these used 5.2 vCPU-hours."]}}